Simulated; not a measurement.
{"formula": "ZrRhSn", "space_group": "P-62m", "property": "surface energy and work function", "of": {"face": "(1 0 -1 0)", "termination": "Zr, with Rh at 0.41 Å beneath it as cut"}, "method": {"name": "r²SCAN on a slab", "program": "dft", "known_error": "In our r²SCAN tests, work functions were 0.2 eV too low on average and up to 0.7 (37 faces of 16 crystals), and five elements' mean surface energies within 21% of measurement; compounds' are untested."}, "notes": ["The surface stress is rough: in our test on one face of a metal, it went from 0.8 to 1.9 N/m with the mesh and the thickness.", "The cut breaks 14.8 Zr–Rh (2.90 Å), 14.8 Zr–Sn (3.07 Å) and 7.4 Rh–Sn (2.72 Å) bonds per nm², for the two new faces together.", "The slab is bare and stoichiometric. A learned potential (PET-OMat) chose its cut and starting positions, from which r²SCAN relaxed it. A reconstruction may have been missed, and no other thickness was tried.", "The values leave out spin–orbit coupling.", "The remaining notes are on the crystal's structure and ground state.", "A real form can lie above another if it is made at high pressure or temperature. DFT can also misrank two forms, as r²SCAN puts rutile above anatase, and hcp Co above bcc."], "values": {"surface_energy_J_per_m2": 1.69, "work_function_eV": 3.91, "tensile_surface_stress_averaged_over_directions_N_per_m": 2.2, "outer_atoms_move_out_from_slab_middle_A": {"Zr": -0.24}}, "structure": {"cell": {"a": 7.336, "c": 3.672}, "sites": [["Zr", "3f", 0.3976, 0, 0], ["Rh", "1a", 0, 0, 0], ["Rh", "2d", "1/3", "2/3", 0.5], ["Sn", "3g", 0.733, 0, 0.5]], "relaxed_in": "r²SCAN", "starting_structure": "a calculated one from the Materials Project", "slab": {"atoms": 18, "thickness_A": 12.7, "surface_cell": {"a": 3.67, "b": 7.34, "gamma": 90.0}}}, "ground_state": {"method": "r²SCAN", "program": "dft", "energy_above_hull_meV_per_atom": 13, "magnetic_order": "none"}, "notes_on_the_results": {"notes": ["The remaining notes are on the crystal's structure and ground state.", "The crystal lies 13 meV per atom above another structure of this formula, one from the Materials Project in space group P-62c."]}, "run_times": {"this_property": ["The learned potential PET-OMat, first guess at the structure, which DFT may not use (9 atoms): 9 s on 4 vCPUs (Intel Xeon).", "The learned potential PET-OMat, screening and relaxations of candidate slabs, 3 runs (at most 112 atoms): from 36 s (1 face) to 2.9 min (10 faces) on 16 vCPUs, summing to 4.5 min.", "r²SCAN relaxation in a fixed cell, 4 runs (cell with vacuum): from 27 s (27 atoms, 25 k-points, 5 steps) to 8.2 min (90 atoms, 15 k-points, 7 steps) on 16 vCPUs (Intel Xeon), summing to 11 min.", "r²SCAN single point, 5 runs: from 26 s (18 atoms, 120 k-points, cell with vacuum) to 6.5 min (90 atoms, 28 k-points, cell with vacuum) on 16 vCPUs (Intel Xeon), summing to 13 min.", "r²SCAN single point, 3 runs (9 atoms): from 41 s (1,152 k-points) to 2.4 min (1,320 k-points) on 4 vCPUs (Intel Xeon), summing to 5.4 min.", "Together these used 8.2 vCPU-hours.", "These runs were for 4 cuts of its faces together."]}}